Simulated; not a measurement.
{"formula": "C16H28Cl2N4PdS2", "space_group": "P-1", "property": "refractive index and optical absorption", "method": {"name": "r²SCAN+rVV10 by independent particles, moved to HSE06's gap, without excitons, local fields, phonons or spin–orbit coupling", "program": "dft", "known_error": "In our tests on three crystals of molecules or rare-gas atoms the refractive index was 6 to 9% too high, partly because their relaxed cells are denser than the measured ones."}, "notes": ["If this gap lies between the filled and the empty d levels of Pd, excitations within that shell can absorb light far below it.", "The onsets rest on HSE06's gap, which is too narrow in such crystals, and leave out excitons, which lower a real edge and so take back much of that error, or reverse it. In our two tests, that gap lay 0.3 and 0.4 eV above the measured edge of absorption.", "Coordinates of k are in the reciprocal axes of the conventional cell.", "The remaining notes are on the crystal's structure and ground state.", "In a crystal of molecules, the gap in r²SCAN+rVV10 was typically 35 to 45% narrower than by G₀W₀ in our tests."], "values": {"refractive_index_at_long_wavelengths": 1.72, "electronic_permittivity": 2.95, "refractive_index_at_589_nm": 1.75, "refractive_index_at_589_nm_by_polarisation": {"at 42° from b": 1.68, "at 21° from a": 1.77, "at 32° from c": 1.78}, "birefringence_at_long_wavelengths": 0.095, "birefringence_at_589_nm": 0.099, "abbe_number": 36, "onset_of_direct_absorption_at_1_per_μm_eV": 4.98, "onset_above_band_gap_eV": 0.79, "onset_of_direct_absorption_at_10_per_μm_eV": 5.58, "direct_absorption_at_589_nm_per_μm": 0, "efficiency_of_an_ideal_solar_cell_0.5_μm_thick_by_direct_absorption_percent": 0.0}, "structure": {"cell": {"a": 7.792, "b": 7.681, "c": 9.7, "alpha": 95.68, "beta": 91.93, "gamma": 115.22}, "sites": [["N", "2i", 0.0893, 0.7857, 0.751], ["N", "2i", 0.2479, 0.7932, 0.9378], ["H", "2i", -0.0511, 0.0462, 0.394], ["H", "2i", 0.0973, 0.2998, 0.4269], ["H", "2i", 0.0383, 0.6782, 0.1505], ["H", "2i", 0.1418, 0.1547, 0.2903], ["H", "2i", 0.1743, 0.5422, 0.1405], ["H", "2i", 0.1953, 0.6279, 0.6094], ["H", "2i", 0.3389, 0.9789, 0.1218], ["H", "2i", 0.3373, 0.3555, 0.6537], ["H", "2i", 0.4008, 0.6368, 0.8542], ["H", "2i", 0.4261, 0.0865, 0.6786], ["H", "2i", 0.4569, 0.8271, 0.0882], ["H", "2i", 0.4749, 0.1569, 0.5121], ["H", "2i", 0.4315, 0.4963, 0.3937], ["H", "2i", 0.4652, 0.5598, 0.2231], ["Pd", "1a", 0, 0, 0], ["C", "2i", 0.0322, 0.1762, 0.3463], ["C", "2i", 0.1182, 0.8499, 0.8882], ["C", "2i", 0.1809, 0.6863, 0.1692], ["C", "2i", 0.2001, 0.6902, 0.7148], ["C", "2i", 0.2999, 0.6943, 0.8333], ["C", "2i", 0.3191, 0.8323, 0.0838], ["C", "2i", 0.4883, 0.3875, 0.6673], ["C", "2i", 0.5152, 0.2063, 0.6232], ["S", "2i", 0.2395, 0.7608, 0.3543], ["Cl", "2i", 0.2733, 0.2834, 0.9919]], "relaxed_in": "r²SCAN+rVV10", "starting_structure": "a measured one from the Crystallography Open Database"}, "ground_state": {"method": "r²SCAN+rVV10", "program": "dft", "energy_above_hull_meV_per_atom": 186, "magnetic_order": "none"}, "notes_on_the_results": {"notes": ["Every transition is moved up by 1.16 eV, which makes the least direct gap 4.21 eV, as in HSE06. That is also its band gap, to within 0.02 eV.", "The transition across r²SCAN+rVV10's least direct gap, at the zone-boundary point k = (0.5, −0.5, 0), is forbidden or nearly so: its Kane energy 2|p|²/m is under 0.01 eV. The first transition at that point whose mean Kane energy is 1 eV or more lies 1.90 eV higher.", "Direct absorption that is under 1 per μm, but can still matter in a thick piece, begins at the least direct gap of 4.21 eV.", "Some polarisation reaches 1 per μm at 4.41 eV, and at 5.52 eV all of them do, a spread of 1.11 eV. The first polarisation lies at 52° from a and the last at 27° from c, 76° apart. In between, the strongest absorption falls back to 0.89 per μm, at 4.59 eV.", "Up to 11 eV, the mean ε₂, smoothed by 0.1 eV, has peaks of 3.0 at 6.4 eV, 2.8 at 7.0 eV and 2.1 at 8.1 eV.", "The remaining notes are on the crystal's structure and ground state.", "Its volume ends 6% smaller than in the measured structure from which it began. The calculation leaves out thermal and zero-point expansion."]}, "run_times": {"this_property": ["HSE06 single point with band energies (53 atoms, 12 k-points, bands at 6 k-points): 26 s on 16 vCPUs (AMD EPYC).", "r²SCAN+rVV10 single point with independent-particle optics (53 atoms, 40 k-points, 210 bands, k·p interpolation between the k-points): 60 s on 16 vCPUs (AMD EPYC).", "r²SCAN+rVV10 single point with independent-particle optics (53 atoms, 40 k-points, 1 k-point for the optics, 79 empty bands): 26 s on 16 vCPUs (AMD EPYC).", "Together these used 30 vCPU-minutes."]}}